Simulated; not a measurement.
{"property": "hyperfine couplings of a paramagnetic defect, as ESR and ENDOR would see them", "host": "wurtzite ZnO", "formula": "ZnO", "defect": "Rh on a site of Zn", "symbol": "Rh_Zn", "charge": 2, "spin_S": "1/2", "method": "Every coupling is calculated by DFT, and not measured, in the plane-wave PAW program VASP 6.6.1 (a patched build), with the tensors as in Szász, Hornos, Marsman and Gali (Phys. Rev. B 88, 075202). Each is under its method's name: the screened hybrid HSE06; DD-PBE0, an unscreened hybrid with a share of 1/ε∞ = 0.229 of exact exchange (with ε∞ from r²SCAN in our DFT code); the meta-GGA r²SCAN; or the GGA PBEsol. With less exact exchange a trapped carrier tends to spread further. The cell has 140 sites, on r²SCAN's lattice from our DFT code, with the Γ point alone, a cutoff of 400 eV and the PAW files O, Rh_sv_GW and Zn_GW. The starting structure and the spin came from an earlier search over sites, shapes and spins, in r²SCAN and HSE06 in our DFT code. HSE06 relaxed it at that spin, aiming at forces under 0.05 eV/Å. Each method was then made self-consistent at that one structure and spin, from HSE06's orbitals. To show the one k-point's error, which is probably smaller in the hybrids, PBEsol was also run on a 2×2×2 Monkhorst–Pack mesh. The contact term includes VASP's perturbative term for the core's polarisation at O and Rh, which VASP finds with a GGA's potential in every method. It leaves out the frozen core's polarisation at Zn. The calculation is scalar-relativistic, with no spin–orbit coupling, and so has no g shift and no orbital term. It has no vibrations either. Nuclear spins, moments and abundances are from EasySpin's table, after Stone (IAEA INDC(NDS)-0658 and 0650). For Zn the quadrupole moment is from Stone's later table (INDC(NDS)-0833).", "lab_check": "For transition-metal guests' own nuclei, the method missed its check against 28 measured couplings: HSE06's median error in a coupling's size was 39%, with 8 within 30%. DD-PBE0's was 39%, r²SCAN's 51% and PBEsol's 48%. Even the 16 d³ and d⁵ ions of V to Fe, which have little orbital moment, were all too small in size in HSE06, by 30 to 57%. The 5 d⁷ and d⁸ ions of Co, Ni and Cu, whose orbital term is left out, were all too large, by 15 to 216%. For nuclei other than transition-metal guests' own, the method passed its check against 73 measured couplings of 45 centres: HSE06's median error in a coupling's size was 7%, with 65 within 30%. DD-PBE0's was 7%, r²SCAN's 10% and PBEsol's 19%. HSE06's median error in 16 measured quadrupole couplings' sizes was 8%, and 58 of 71 centres had the point group of their source's model. Signs weren't checked, and many of the measured values were read from abstracts or from others' tables. Another 8 measured centres have no finished calculation.", "known_error": "In tests in HSE06 on a few centres, the largest coupling of the atom with the most spin changed by up to 7% in a cell twice as large (5 centres, in SiC, AlN, Si₃N₄ and HfO₂), by up to 3% with a higher cutoff and finer grids (9 centres), and by under 1% when relaxed further (10). In the first two of those tests, weaker couplings changed by up to 11% and 6%. All of those were at the Γ point. For five more centres in smaller cells of InGaZnO₄, In₂O₃ and ZnO, three of them at a mean-value point, the higher cutoff and finer grids changed none by over 4%. In narrower gaps the spin reaches further, and the errors are larger: for Se⁺ in Si, in PBEsol, 512 sites on a mesh changed the nearest Si's coupling by about 20%, and a weaker one by over a factor of two. Each PAW file was tested on a few small radicals or free ions, against all-electron X2C in PySCF in the same functional, with the coupling's operator by our own code. Each isotope below has VASP's error in a for the worst test with s-like spin, and for the worst with pure p or d spin, whose a comes from polarisation alone, where there was such a test. Those errors are percentages of the all-electron HSE06 value, and a positive one lies on the side away from zero. With p or d spin, much of r²SCAN's and PBEsol's difference from HSE06 in a is this error in the core's treatment, so b and the atoms' spins compare the functionals more fairly. The field gradients weren't tested in that way. Quadrupole couplings of B, Zn, Ga, Ge and In may be somewhat off. Searching 47 defects again, with three times the random moves, found a state that was over 0.1 eV lower at 5 of their 154 stable charges (3%), all in oxides.", "definitions": "Couplings are for H = S·A·I, with the state's whole spin S, and include the sign of the isotope's magnetic moment. The isotropic part a is the contact term. The axial part b is half of the dipolar principal value of largest size, so an axial tensor has a + 2b along its axis and a − b across it. At g = 2, 28.0 MHz splits a line by 1 mT. Vzz is the electric field gradient's principal value of largest size, and η is |Vxx − Vyy|/|Vzz|. In the methods other than HSE06, b and Vzz are from the principal values whose axes lie nearest to HSE06's. An atom's spin is the net spin, in electrons, of all the space that is nearer to it than to any other atom, so a vacancy's is shared among its neighbours. The parts by angular momentum are those within its PAW sphere, which misses much of a diffuse orbital and can take in some of a neighbour's. Places are in Å from the defect's middle. They and the axes are in the Cartesian frame of the primitive cell below. A small v is a vacancy.", "notes": ["Spin lies in the d shell of Rh. Except in high-spin d⁵ and octahedral d³, the missing orbital term can change its couplings by up to a factor of three, or even their sign."], "structure_in_HSE06": {"in_words": "One Rh lies 0.34 Å from a 4-fold site of Zn, with 5 O at 1.89 to 2.05 Å. Of the host's other atoms, these have drawn apart: Zn–O from 1.98 to 3.29 Å.", "atoms_as_element_x_y_z_spin": ["Rh 0.00 0.00 0.00 0.63", "O 1.66 0.90 -0.18 0.07", "O 0.20 -1.90 -0.20 0.13", "O -1.59 1.08 -0.20 0.13", "O 0.05 0.01 2.05 0.00", "O 0.02 0.01 -2.05 -0.01"]}, "spin_on_all_atoms_by_element": {"HSE06": {"O": 0.35, "Rh": 0.63, "Zn": 0.03}, "DD-PBE0": {"O": 0.35, "Rh": 0.63, "Zn": 0.03}, "r²SCAN": {"O": 0.37, "Rh": 0.6, "Zn": 0.04}, "PBEsol": {"O": 0.38, "Rh": 0.56, "Zn": 0.05}, "PBEsol on the mesh": {"O": 0.38, "Rh": 0.56, "Zn": 0.06}}, "isotopes": {"¹⁰³Rh": {"I": "1/2", "γ/2π_MHz/T": -1.348, "natural_abundance_percent": 100.0, "tests_on_radicals": {"with pure d spin": {"all_electron_a_in_HSE06_MHz": 95.3, "VASP's_error_percent": {"HSE06": 2, "r²SCAN": 7, "PBEsol": 1}}}}, "¹⁷O": {"I": "5/2", "γ/2π_MHz/T": -5.774, "Q_barn": -0.0256, "natural_abundance_percent": 0.038, "tests_on_radicals": {"with s-like spin": {"all_electron_a_in_HSE06_MHz": -275, "VASP's_error_percent": {"HSE06": 3, "r²SCAN": 15, "PBEsol": 6}}, "with pure p spin": {"all_electron_a_in_HSE06_MHz": -58.8, "VASP's_error_percent": {"HSE06": 5, "r²SCAN": 69, "PBEsol": 19}}, "VASP's_error_in_b_in_HSE06_percent": 2}}, "⁶⁷Zn": {"I": "5/2", "γ/2π_MHz/T": 2.669, "Q_barn": 0.122, "natural_abundance_percent": 4.1, "tests_on_radicals": {"with s-like spin": {"all_electron_a_in_HSE06_MHz": 577, "VASP's_error_percent": {"HSE06": -2, "r²SCAN": -1, "PBEsol": 0}}, "VASP's_error_in_b_in_HSE06_percent": 3}}}, "about_the_shells": "No symmetry was imposed on the runs. The approximate point group has those of the crystal's operations that keep the nearby atoms within 0.07 Å (0.2 Å in a flexible network, if its bonds match), and the main spins and their couplings within 15%, in HSE06 or on a mesh if one was run. Spins and tensors are averaged over it, since the supercell and its k-point often have less symmetry than the defect. Where they split like nuclei by more than that, the group found is too low. A shell is the nuclei of one element that lie about as far from the defect's middle and whose principal values match within about 5% of the largest, by symmetry or by chance. Its values are their mean, and its place, neighbours and axis are those of one of them. Only the defect's own atoms, those with the most spin and the most strongly coupled are given, and none that lies nearly as close to the defect's image in the next cell. The values are for one frozen structure, whose spin can be gathered on fewer atoms than ESR finds. A real centre that hops or tunnels between like distortions shows their average, and one on another of the host's sites may differ.", "approximate_point_group": "Cs", "shells": [{"nucleus": "¹⁰³Rh", "count": 1, "role": "the defect's own and the one with the most spin in HSE06", "place_Å": "0.00 0.00 0.00", "neighbours": "5 O at 1.89 to 2.05 Å", "spin_on_each_atom": {"HSE06": 0.63, "DD-PBE0": 0.627, "r²SCAN": 0.596, "PBEsol": 0.563, "PBEsol on the mesh": 0.562}, "spin_in_its_sphere_in_HSE06": {"p": 0.019, "d": 0.592, "f": 0.001}, "isotropic_a_MHz": {"HSE06": 48.7, "DD-PBE0": 48.6, "r²SCAN": 45.6, "PBEsol": 26.2, "PBEsol on the mesh": 26.4}, "core's_part_of_a_in_HSE06_MHz": 13.4, "axial_b_MHz": {"HSE06": 24.4, "DD-PBE0": 24.3, "r²SCAN": 21.4, "PBEsol": 22.4, "PBEsol on the mesh": 22.3}, "principal_values_in_HSE06_MHz": [97.5, 32.4, 16.1], "axis_of_b_in_HSE06": "-0.15 -0.09 0.98"}, {"nucleus": "¹⁷O", "count": 2, "place_Å": "-1.59 1.08 -0.20", "from_the_nearest_atom_with_the_most_spin_Å": 1.93, "neighbours": "1 Rh at 1.93 Å and 3 Zn at 2.00 to 2.09 Å", "spin_on_each_atom": {"HSE06": 0.13, "DD-PBE0": 0.129, "r²SCAN": 0.127, "PBEsol": 0.123, "PBEsol on the mesh": 0.122}, "spin_in_its_sphere_in_HSE06": {"s": 0.004, "p": 0.105}, "isotropic_a_MHz": {"HSE06": -35.1, "DD-PBE0": -34.3, "r²SCAN": -41.2, "PBEsol": -27.8, "PBEsol on the mesh": -28.5}, "core's_part_of_a_in_HSE06_MHz": 18.0, "axial_b_MHz": {"HSE06": -23.1, "DD-PBE0": -23.0, "r²SCAN": -22.2, "PBEsol": -20.2, "PBEsol on the mesh": -19.9}, "principal_values_in_HSE06_MHz": [-81.3, -13.7, -10.2], "axis_of_b_in_HSE06": "-0.46 0.89 0.00", "quadrupole_coupling_eQVzz/h_MHz": {"HSE06": 5.09, "DD-PBE0": 5.08, "r²SCAN": 4.89, "PBEsol": 4.71, "PBEsol on the mesh": 4.73}, "η_in_HSE06": 0.8}, {"nucleus": "¹⁷O", "count": 1, "place_Å": "1.66 0.90 -0.18", "from_the_nearest_atom_with_the_most_spin_Å": 1.89, "neighbours": "1 Rh at 1.89 Å and 3 Zn at 2.06 to 2.11 Å", "spin_on_each_atom": {"HSE06": 0.075, "DD-PBE0": 0.076, "r²SCAN": 0.087, "PBEsol": 0.09, "PBEsol on the mesh": 0.088}, "spin_in_its_sphere_in_HSE06": {"s": 0.001, "p": 0.057}, "isotropic_a_MHz": {"HSE06": -8.24, "DD-PBE0": -7.86, "r²SCAN": -14.8, "PBEsol": -6.32, "PBEsol on the mesh": -5.92}, "core's_part_of_a_in_HSE06_MHz": 10.2, "axial_b_MHz": {"HSE06": -15.3, "DD-PBE0": -15.3, "r²SCAN": -15.1, "PBEsol": -15.1, "PBEsol on the mesh": -14.7}, "principal_values_in_HSE06_MHz": [-38.9, 10.8, 3.3], "axis_of_b_in_HSE06": "-0.50 0.87 0.00", "quadrupole_coupling_eQVzz/h_MHz": {"HSE06": -8.27, "DD-PBE0": -8.2, "r²SCAN": -7.62, "PBEsol": -7.03, "PBEsol on the mesh": -7.02}, "η_in_HSE06": 0.5}, {"nucleus": "¹⁷O", "count": 2, "place_Å": "-3.17 3.79 -0.30", "from_the_nearest_atom_with_the_most_spin_Å": 4.95, "neighbours": "4 Zn at 1.94 to 1.98 Å", "spin_on_each_atom": {"HSE06": 0.007, "DD-PBE0": 0.008, "r²SCAN": 0.01, "PBEsol": 0.011, "PBEsol on the mesh": 0.011}, "spin_in_its_sphere_in_HSE06": {"p": 0.007}, "isotropic_a_MHz": {"HSE06": -3.05, "DD-PBE0": -3.07, "r²SCAN": -4.2, "PBEsol": -3.91, "PBEsol on the mesh": -5.15}, "core's_part_of_a_in_HSE06_MHz": 1.07, "axial_b_MHz": {"HSE06": -1.35, "DD-PBE0": -1.37, "r²SCAN": -1.74, "PBEsol": -1.91, "PBEsol on the mesh": -1.77}, "principal_values_in_HSE06_MHz": [-5.74, -1.71, -1.7], "axis_of_b_in_HSE06": "-0.62 0.78 -0.10", "quadrupole_coupling_eQVzz/h_MHz": {"HSE06": -0.46, "DD-PBE0": -0.46, "r²SCAN": -0.46, "PBEsol": -0.46, "PBEsol on the mesh": -0.46}, "η_in_HSE06": 0.1}, {"nucleus": "⁶⁷Zn", "count": 2, "place_Å": "-1.56 2.99 0.42", "from_the_nearest_atom_with_the_most_spin_Å": 3.4, "neighbours": "4 O at 1.94 to 2.00 Å", "spin_on_each_atom": {"HSE06": 0.01, "DD-PBE0": 0.01, "r²SCAN": 0.013, "PBEsol": 0.015, "PBEsol on the mesh": 0.016}, "spin_in_its_sphere_in_HSE06": {"s": 0.001, "p": 0.004, "d": 0.005}, "isotropic_a_MHz": {"HSE06": 3.03, "DD-PBE0": 3.25, "r²SCAN": 4.15, "PBEsol": 7.07, "PBEsol on the mesh": 8.12}, "axial_b_MHz": {"HSE06": 1.35, "DD-PBE0": 1.38, "r²SCAN": 1.63, "PBEsol": 1.8, "PBEsol on the mesh": 1.81}, "principal_values_in_HSE06_MHz": [5.74, 2.31, 1.04], "axis_of_b_in_HSE06": "0.15 0.91 0.38", "quadrupole_coupling_eQVzz/h_MHz": {"HSE06": 14.6, "DD-PBE0": 14.6, "r²SCAN": 14.5, "PBEsol": 14.6, "PBEsol on the mesh": 14.6}, "η_in_HSE06": 0.14}, {"nucleus": "¹⁷O", "count": 1, "place_Å": "0.05 0.01 2.05", "from_the_nearest_atom_with_the_most_spin_Å": 2.05, "neighbours": "3 Zn at 2.02 to 2.03 Å and 1 Rh at 2.05 Å", "spin_on_each_atom": {"HSE06": 0.002, "DD-PBE0": 0.002, "r²SCAN": 0.004, "PBEsol": 0.006, "PBEsol on the mesh": 0.005}, "isotropic_a_MHz": {"HSE06": -1.1, "DD-PBE0": -1.14, "r²SCAN": -2.26, "PBEsol": -1.05, "PBEsol on the mesh": -1.08}, "core's_part_of_a_in_HSE06_MHz": 0.01, "axial_b_MHz": {"HSE06": -1.95, "DD-PBE0": -1.95, "r²SCAN": -1.95, "PBEsol": -1.96, "PBEsol on the mesh": -1.76}, "principal_values_in_HSE06_MHz": [-5.0, 2.56, -0.85], "quadrupole_coupling_eQVzz/h_MHz": {"HSE06": -4.37, "DD-PBE0": -4.32, "r²SCAN": -4.05, "PBEsol": -3.82, "PBEsol on the mesh": -3.8}, "η_in_HSE06": 0.01}, {"nucleus": "⁶⁷Zn", "count": 2, "place_Å": "3.39 -0.05 0.39", "from_the_nearest_atom_with_the_most_spin_Å": 3.42, "neighbours": "4 O at 1.94 to 2.06 Å", "spin_on_each_atom": {"HSE06": 0.004, "DD-PBE0": 0.004, "r²SCAN": 0.006, "PBEsol": 0.008, "PBEsol on the mesh": 0.008}, "spin_in_its_sphere_in_HSE06": {"s": 0.001, "p": 0.002, "d": 0.003}, "isotropic_a_MHz": {"HSE06": 2.79, "DD-PBE0": 2.97, "r²SCAN": 3.88, "PBEsol": 5.78, "PBEsol on the mesh": 6.54}, "axial_b_MHz": {"HSE06": 0.7, "DD-PBE0": 0.73, "r²SCAN": 0.93, "PBEsol": 1.07, "PBEsol on the mesh": 1.06}, "principal_values_in_HSE06_MHz": [4.2, 2.29, 1.89], "axis_of_b_in_HSE06": "0.82 -0.43 0.39", "quadrupole_coupling_eQVzz/h_MHz": {"HSE06": 17.8, "DD-PBE0": 17.9, "r²SCAN": 17.6, "PBEsol": 17.6, "PBEsol on the mesh": 17.5}, "η_in_HSE06": 0.08}, {"nucleus": "⁶⁷Zn", "count": 2, "place_Å": "-1.65 1.04 -2.28", "from_the_nearest_atom_with_the_most_spin_Å": 3.0, "neighbours": "4 O at 1.92 to 2.09 Å", "spin_on_each_atom": {"HSE06": -0.001, "DD-PBE0": -0.001, "r²SCAN": -0.001, "PBEsol": 0.0, "PBEsol on the mesh": 0.0}, "spin_in_its_sphere_in_HSE06": {"p": -0.001}, "isotropic_a_MHz": {"HSE06": -2.05, "DD-PBE0": -2.04, "r²SCAN": -2.6, "PBEsol": -2.47, "PBEsol on the mesh": -2.36}, "axial_b_MHz": {"HSE06": 0.14, "DD-PBE0": 0.14, "r²SCAN": 0.16, "PBEsol": 0.16, "PBEsol on the mesh": 0.15}, "principal_values_in_HSE06_MHz": [-2.2, -2.17, -1.77], "axis_of_b_in_HSE06": "-0.53 0.63 -0.57", "quadrupole_coupling_eQVzz/h_MHz": {"HSE06": 25.6, "DD-PBE0": 25.6, "r²SCAN": 25.0, "PBEsol": 24.7, "PBEsol on the mesh": 24.6}, "η_in_HSE06": 0.22}], "agreement_between_methods": {"about": "Each is against HSE06. The overlap is 1 − Σ|s − s′|/Σ(|s| + |s′|) over all atoms, and is 1 where their spins are the same. The counts and the mean are over the shells above that have a principal value of 5 MHz or more in HSE06, and the mean is of the changes' sizes, in the principal value whose axis lies nearest to that of HSE06's largest. DD-PBE0 has nearly HSE06's share of exact exchange in this host, so their agreement is little test.", "DD-PBE0": {"overlap_of_the_atoms'_spins": 1.0, "shells_with_the_same_sign_of_a": "5 of 5", "same_strongest_shell": true, "mean_change_in_the_largest_principal_value_percent": 2}, "r²SCAN": {"overlap_of_the_atoms'_spins": 0.96, "shells_with_the_same_sign_of_a": "5 of 5", "same_strongest_shell": true, "mean_change_in_the_largest_principal_value_percent": 19}, "PBEsol": {"overlap_of_the_atoms'_spins": 0.92, "shells_with_the_same_sign_of_a": "5 of 5", "same_strongest_shell": true, "mean_change_in_the_largest_principal_value_percent": 34}}, "host_crystal": {"space_group": "P6_3mc", "primitive_cell_Å": ["3.2354 0.0000 0.0000", "-1.6177 2.8020 0.0000", "0.0000 0.0000 5.2115"], "supercell_matrix": [[2, 4, -1], [1, -3, -1], [-4, -3, -1]], "nearest_image_Å": 12.4}, "run_times": ["a rough start in PBEsol or PBEsol+U, an HSE06 relaxation, and the couplings in HSE06 and then in the three other methods, and in PBEsol on a mesh, in VASP (140 atoms): 6,332 s on 32 vCPUs (Intel Xeon)."]}